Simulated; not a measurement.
{"formula": "CdZnS2", "space_group": "P-4m2", "property": "Seebeck coefficient against doping and temperature", "of": {"carriers": "electrons"}, "method": {"name": "Boltzmann equation at a constant relaxation time, on HSE06's bands with spin–orbit coupling, as our own script fitted them to its levels and r²SCAN's", "program": "The DFT code and BoltzTraP2 26.3.1", "known_error": "In our only tests with gaps over 1 eV in r²SCAN, on three oxides and TiCoSb, whose gaps reach 2.2 eV, it fell short of all 14 measured coefficients, typically by a third."}, "notes": ["BoltzTraP2 interpolated the bands from 140 k-points that symmetry leaves distinct, and misses further points near the edges by about 1 meV.", "Each mass is that of one parabolic band with as many electrons and the same conductivity or Seebeck coefficient.", "The values without an axis are for grains of all orientations side by side.", "While one sign of carrier conducts, the coefficient depends on how the relaxation time changes with energy, and not on its length. The second set of values has scattering in proportion to the density of states, which in doped crystals missed measurements by more, nearly always falling short, and sometimes had the wrong sign.", "The highest power factor is sought among the dopings of 10¹⁷ to 10²¹ per cm³ that give the coefficient the carriers' own sign, and leave the Fermi level within 0.5 eV of the gap.", "Doping only moves the Fermi level in the static crystal's bands, which is crude at 10²¹ per cm³. Phonon drag and polarons are left out, and whether the crystal can be so doped or so heated isn't calculated.", "The remaining notes are on the crystal's structure and ground state.", "The gap in r²SCAN is typically 20 to 30% too narrow, by our tests."], "caution": "Some of these results are doubtful; see the notes after them.", "values": {"net_doping_per_cm3": [1e+18, 1e+19, 1e+20, 1e+21], "seebeck_coefficient_microvolt_per_K": {"300 K": [-280, -111, -29, null], "600 K": [-370, -184, -57, null], "900 K": [-425, -233, -84, null]}, "seebeck_coefficient_with_scattering_by_density_of_states_microvolt_per_K": {"300 K": [-231, -76, -12, null], "600 K": [-318, -137, -26, null], "900 K": [-369, -180, -42, null]}, "seebeck_coefficient_by_axis_microvolt_per_K": {"a": {"300 K": [-280, -111, -29, null], "600 K": [-370, -184, -57, null], "900 K": [-424, -233, -84, null]}, "c": {"300 K": [-280, -112, -29, null], "600 K": [-371, -184, -58, null], "900 K": [-426, -234, -85, null]}}, "conductivity_over_relaxation_time_1e18_per_ohm_m_s": {"300 K": [0.14, 1.4, 11, null], "600 K": [0.14, 1.3, 11, null], "900 K": [0.13, 1.3, 11, null]}, "conductivity_over_relaxation_time_by_axis_1e18_per_ohm_m_s": {"a": {"300 K": [0.15, 1.4, 11, null], "600 K": [0.14, 1.4, 11, null], "900 K": [0.13, 1.3, 11, null]}, "c": {"300 K": [0.14, 1.4, 11, null], "600 K": [0.13, 1.3, 11, null], "900 K": [0.13, 1.3, 11, null]}}, "fermi_level_above_the_conduction_band_bottom_eV": {"300 K": [-0.01, 0.08, 0.37, null], "600 K": [-0.09, 0.05, 0.36, null], "900 K": [-0.19, 0.01, 0.34, null]}, "conductivity_mass_in_electron_masses": {"300 K": [0.19, 0.2, 0.25, null], "600 K": [0.2, 0.21, 0.25, null], "900 K": [0.22, 0.22, 0.26, null]}, "seebeck_mass_in_electron_masses": {"300 K": [0.19, 0.19, 0.21, null], "600 K": [0.19, 0.19, 0.21, null], "900 K": [0.2, 0.2, 0.21, null]}, "highest_power_factor_over_relaxation_time_1e10_W_per_m_K2_s": {"300 K": 1.8, "600 K": 4.8, "900 K": 8.6}, "doping_at_that_power_factor_per_cm3": {"300 K": 7e+18, "600 K": 2e+19, "900 K": 4e+19}, "seebeck_coefficient_at_that_power_factor_microvolt_per_K": {"300 K": -135, "600 K": -136, "900 K": -136}, "gap_of_these_bands_eV": 2.52}, "structure": {"cell": {"a": 3.955, "c": 5.705}, "sites": [["Cd", "1a", 0, 0, 0], ["Zn", "1c", 0.5, 0.5, 0.5], ["S", "2g", 0, 0.5, 0.276]], "relaxed_in": "r²SCAN", "starting_structure": "a calculated one from the Materials Project"}, "ground_state": {"method": "r²SCAN", "program": "dft", "energy_above_hull_meV_per_atom": 20, "magnetic_order": "none"}, "notes_on_the_results": {"notes": ["The bands are r²SCAN's, corrected by a fit to HSE06's own levels at 63 k-points. Near the edges the fit misses a point that is left out of it by about 4 meV, on average.", "The bands have a gap of 2.52 eV, against a gap of 1.91 eV in r²SCAN with spin–orbit coupling.", "Within 0.3 eV of their bottom, the conduction bands have minima at Γ (one valley).", "A null Seebeck coefficient at one doping is where the Fermi level would lie over 0.5 eV beyond the gap, which wasn't calculated.", "The remaining notes are on the crystal's structure and ground state.", "Another structure of this formula, one built by analogy in space group I-42d, lies 12 meV per atom below the crystal."]}, "run_times": {"this_property": ["r²SCAN+SOC single point with band energies, 5 runs (4 atoms, 96 k-points): from 7 s (bands at 8 k-points) to 16 s (bands at 68 k-points) on 4 vCPUs (AMD EPYC), summing to 60 s.", "Gaussian-process model of a hybrid's correction to the bands, 3 runs: 2 s each on 4 vCPUs (AMD EPYC), summing to 6 s.", "HSE06+SOC single point with band energies, 2 runs (4 atoms, 64 k-points, light settings): 34 s (bands at 20 k-points) and 47 s (bands at 28 k-points) on 16 vCPUs (AMD EPYC).", "BoltzTraP2, band interpolation and Boltzmann transport (4 atoms, 10 bands, 140 irreducible k-points): 19 s on 4 vCPUs (AMD EPYC).", "BoltzTraP2, band interpolation and search for valleys (4 atoms, 10 bands, 140 irreducible k-points): 20 s on 4 vCPUs (AMD EPYC).", "Together these used 29 vCPU-minutes."]}}